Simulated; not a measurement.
{"formula": "Ba2In3Sn", "space_group": "Cm", "property": "Mössbauer parameters", "of": {"nucleus": "119Sn"}, "method": {"name": "r²SCAN", "program": "dft", "known_error": "In our tests its isomer shifts missed 27 measured ones by 0.12 mm/s on average, and its splittings were typically a quarter off, and too large for tin(II)."}, "notes": ["The parameters are for atoms at rest. Velocities are for the γ ray of 23.87 keV. The splitting has the sign of eQVzz, for the excited level's tabulated quadrupole moment Q of −132 mb (Stone, IAEA, INDC(NDS)-0833, 2021).", "The isomer shift is against CaSnO₃ or SnO₂, from the density at the nucleus by a straight line that is fitted to the measured shifts of 27 sites. How well it ranks similar crystals hasn't been tested.", "Spin–orbit coupling is left out, which can move the gradients at and beside In and Sn. In our tests it moved some heavy elements' by next to nothing, and Bi's in Bi₂Se₃ by over half."], "values": {"sites": {"Sn": {"isomer_shift_mm_per_s": 2.16, "quadrupole_splitting_mm_per_s": 0.48, "Vzz_1e21_V_per_m2": -5.36, "asymmetry": 0.7, "Vzz_axis": "at 79° to its shortest bond (to In)"}}}, "structure": {"cell": {"a": 12.363, "b": 4.962, "c": 8.301, "beta": 128.23}, "sites": [["Ba", "2a", 0, 0, 0], ["Ba", "2a", 0.113, 0, 0.6381], ["In", "2a", 0.3733, 0, 0.575], ["In", "2a", 0.41, 0, 0.2499], ["In", "2a", 0.7105, 0, 0.3999], ["Sn", "2a", 0.7371, 0, 0.0593]], "relaxed_in": "r²SCAN", "starting_structure": "a calculated one from the Alexandria database"}, "ground_state": {"method": "r²SCAN", "program": "dft", "energy_above_hull_meV_per_atom": 43, "magnetic_order": "none"}, "notes_on_the_results": {"notes": ["By Löwdin's projections, Sn's valence shell holds 1.37 s and 2.75 p electrons, of which the p orbital along the axis of Vzz holds 0.95 electrons, and the two across it 0.90 each on average. These counts move charge from anions to cations, so they compare only between sites with like neighbours, and to about 0.03 electron. In our tests an imbalance of under 0.2 electron followed the gradient poorly. In a few test crystals an s electron was worth about +3.6 mm/s of shift, and a p electron −0.4."]}, "run_times": {"this_property": ["r²SCAN single point with electric field gradients, 2 runs (6 atoms): 25 s (1,080 k-points) and 45 s (2,160 k-points) on 16 vCPUs.", "r²SCAN single point (6 atoms, 450 k-points): 50 s on 4 vCPUs (AMD EPYC).", "Together these used 22 vCPU-minutes."]}}